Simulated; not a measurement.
{"formula": "Hf5FeCo4", "space_group": "P4/mmm", "property": "magnetic moments under pressure", "method": {"name": "r²SCAN, from cells of slightly less and more volume with the shape and atoms relaxed, at 0 K", "program": "dft", "known_error": "In our tests of r²SCAN on three strongly magnetic metals, the net moment's fall with pressure was within 12% of the measured one in two of them, but three times too small in YFe₂, and in 29 crystals whose d ln m/d ln V was 1 or more, another meta-GGA found no magnetic order in half, and typically differed by a factor of two in the rest."}, "notes": ["The values leave out spin–orbit coupling.", "The remaining notes are on the crystal's structure and ground state.", "r²SCAN puts the magnetic metals Cr, Fe and Co too low in energy beside many of their compounds, so one that has been made can seem unstable, most of all where that element is among its competing phases.", "r²SCAN can give a metal moments that are too large, or that the real one lacks, and can choose the wrong order."], "structure": {"cell": {"a": 3.164, "c": 15.829}, "sites": [["Hf", "1a", 0, 0, 0], ["Hf", "2g", 0, 0, 0.2007], ["Hf", "2g", 0, 0, 0.402], ["Fe", "1d", 0.5, 0.5, 0.5], ["Co", "2h", 0.5, 0.5, 0.0997], ["Co", "2h", 0.5, 0.5, 0.2991]], "relaxed_in": "r²SCAN", "starting_structure": "a calculated one from the Alexandria database"}, "values": {"log_moment_slope_with_log_volume": 1.89, "hydrostatic_bulk_modulus_GPa": 152}, "ground_state": {"method": "r²SCAN", "program": "dft", "energy_above_hull_meV_per_atom": 11, "magnetic_order": "ferromagnetic"}, "notes_on_the_results": {"notes": ["With 2% less and more volume (steps of 0.02 in ln V), and the shape and atoms relaxed, in the same magnetic order, the pressure changes by +3.16 and −2.93 GPa, which is a bulk modulus of 152 GPa. Each 1% of volume changes a by 0.33% and c by 0.33%.", "The integral of the spin density's size, which is 0.97 μB per atom, changes by −3.81% when squeezed and by +3.76% when stretched, so d ln m/d ln V is 1.89. The net moment changes by +0.001 and −0.003 μB per formula unit."]}, "run_times": {"this_property": ["r²SCAN relaxation in a fixed cell, 5 runs (10 atoms, 576 k-points, spin-polarised): from 22 s to 70 s (both of those: 3 steps) on 16 vCPUs, summing to 4.5 min."]}}